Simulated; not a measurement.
{"material": "amorphous Al₀.₆Si₀.₄O₀.₆₈N₀.₆₈ on Si", "family": "amorphous insulators on silicon, germanium and other cubic channels", "design": {"channel": "Si", "host": "Al", "guest": "Si", "share": 0.4, "nitrogen": 0.5}, "what": "one periodic stack of amorphous Al₀.₆Si₀.₄O₀.₆₈N₀.₆₈ and Si(001), with two interfaces", "formula": "Al37N49O48Si113", "method": "A stack is periodic, with two abrupt interfaces on Si(001), and has no native oxide, interlayer, hydrogen or fixed charge. The insulator has just enough extra anions to take the electrons of the faces' cut bonds. The insulator was melted and quenched between the faces by the learned potential PET-MAD, with every mass set to 25 u, under restraints that keep the channel whole, its back bonds free of anions, the anions apart and the film unpolarised. Then r²SCAN relaxed it for up to about eight steps at one k-point, with the channel's inner planes held, and lined up the two sides by the potentials at their atoms. The insulator's edges are medians over 6 cells of the glass alone, which PET-MAD quenched and r²SCAN relaxed. They are from PBE0 with 1/ε∞ of exact exchange, in one snapshot of PET-MAD's zero-point and 300 K vibrations. The channel's edges are HSE06's at r²SCAN's lattice, with the valence edge raised as spin–orbit coupling raises r²SCAN's. The code is our DFT code, but for the channel's lattice and spin–orbit shift and the glass's ε∞, which are VASP's.", "check_against_measurements": {"summary": "This method failed its check, against internal photoemission from one group on 12 channels and photoemission from seven groups on silicon. Between channels, a change in the insulator's conduction edge over the channel's valence edge was 0.68 eV off (root mean square), where 0.5 was allowed and predicting no change gives 0.70. A change of insulator was 0.69 eV off for electrons, against 0.64, and 0.87 for holes, against 0.92. Without silica, both were about twice as far off as predicting no change. Against internal photoemission, the conduction edges of insulators other than silica lay 0.5 eV too low on silicon, on average, and 0.5 eV too high on germanium. Barriers for holes were 0.7 eV too high on average, and Al₂O₃'s and HfO₂'s on silicon 0.9 to 2.3 eV too high. Nine of the alloy channels weren't compared, SiGe among them. The channel's gap, which the barrier for electrons subtracts, is unchecked, as are the density, the permittivity and the bonds.", "properties": {}}, "caveats": ["The potential feels no long-range field, and it sets where the ions near the interface end up, and so the interface's dipole. Melting eight pairs again in r²SCAN moved their mean barriers by up to 0.7 eV, and the standard errors leave that out.", "A stack has a gap if r²SCAN gives it over 0.3 eV at its one k-point. The others are averaged in, and the mean is unsound if they are the majority.", "By our own rule, a cell is partly crystallised if its cations' strongest Bragg peak is over half a perfect crystal's. Glassy ones have 0.15 to 0.4 of it, and some lie between.", "The hybrid's gaps of these glasses can miss those of real films by about 2 eV either way. Silica's is 9.9 eV against a measured 8.9 (Afanas'ev and Stesmans, 2000)."], "why_null": "On silicon, melts by this potential put the conduction edges of Al₂O₃, AlN and ZrO₂ 0.9 to 1.7 eV below those from internal photoemission, so such melts' barriers are left null where the cations are mostly Al or mostly Zr.", "against_photoemission": "This very pair wasn't compared. In the check's Al₂O₃ on Si, the insulator's conduction edge over the channel's valence edge is 1.37 eV below the median of 4 series of measurements (whose values span 0.6 eV), and the barrier for holes is 1.87 eV above the median of 6 series of measurements (whose values span 1.0 eV). In the check's AlN on Si, the insulator's conduction edge over the channel's valence edge is 1.70 eV below one group's measured value, and the barrier for holes is 0.53 eV below what follows from that group's gap of the insulator. Nitrogen moves the valence edge, and this design may miss by another amount.", "this_stack": {"electron_barrier_ev": null, "hole_barrier_ev": null, "r2scan_gap_at_one_k_point_ev": 0.243}, "mean_of_all_stacks": {"electron_barrier_ev": null, "hole_barrier_ev": null, "percent_with_a_gap": 60.0}, "partly_crystallised": false, "strongest_bragg_peak_of_the_cations": 0.187, "mean_atom_of_the_channel_faces": {"bonds_to_insulator_anions": 1.812, "bonds_to_insulator_cations": 0.125, "bonds_along_the_face": 0.125, "share_with_under_four_bonds": 0.0}, "largest_force_left_ev_angstrom": 0.125, "quench_ps": 14.1, "structure_from_learned_potential": {"lattice_angstrom": [[10.88, 0.0, 0.0], [0.0, 10.88, 0.0], [0.0, 0.0, 31.418]], "sites_fractional": [["Si", 0.0258, 0.0198, 0.4446], ["Si", 0.2247, 0.2313, 0.4394], ["Si", 0.9735, 0.4939, 0.4254], ["Si", 0.2704, 0.7765, 0.433], ["Si", 0.4908, 0.972, 0.4359], ["Si", 0.7832, 0.2743, 0.429], ["Si", 0.5355, 0.5264, 0.4404], ["Si", 0.7179, 0.7384, 0.4281], ["Si", 0.1262, 0.3733, 0.3911], ["Si", 0.3738, 0.1241, 0.3959], ["Si", 0.129, 0.89, 0.3918], ["Si", 0.3735, 0.6157, 0.3942], ["Si", 0.6312, 0.3856, 0.3907], ["Si", 0.8881, 0.1186, 0.3921], ["Si", 0.6191, 0.8795, 0.3845], ["Si", 0.8592, 0.628, 0.3841], ["Si", 0.0015, 0.2495, 0.3468], ["Si", 0.2547, 0.0057, 0.3469], ["Si", 0.0019, 0.7565, 0.3482], ["Si", 0.2508, 0.498, 0.3476], ["Si", 0.4993, 0.2518, 0.3504], ["Si", 0.7547, 0.004, 0.3467], ["Si", 0.4933, 0.7438, 0.3467], ["Si", 0.7473, 0.4972, 0.3424], ["Si", 0.125, 0.125, 0.303], ["Si", 0.375, 0.375, 0.303], ["Si", 0.125, 0.625, 0.303], ["Si", 0.375, 0.875, 0.303], ["Si", 0.625, 0.125, 0.303], ["Si", 0.875, 0.375, 0.303], ["Si", 0.625, 0.625, 0.303], ["Si", 0.875, 0.875, 0.303], ["Si", 0.0, 0.0, 0.2597], ["Si", 0.25, 0.25, 0.2597], ["Si", 0.0, 0.5, 0.2597], ["Si", 0.25, 0.75, 0.2597], ["Si", 0.5, 0.0, 0.2597], ["Si", 0.75, 0.25, 0.2597], ["Si", 0.5, 0.5, 0.2597], ["Si", 0.75, 0.75, 0.2597], ["Si", 0.125, 0.375, 0.2164], ["Si", 0.375, 0.125, 0.2164], ["Si", 0.125, 0.875, 0.2164], ["Si", 0.375, 0.625, 0.2164], ["Si", 0.625, 0.375, 0.2164], ["Si", 0.875, 0.125, 0.2164], ["Si", 0.625, 0.875, 0.2164], ["Si", 0.875, 0.625, 0.2164], ["Si", 0.0, 0.25, 0.1731], ["Si", 0.25, 0.0, 0.1731], ["Si", 0.0, 0.75, 0.1731], ["Si", 0.25, 0.5, 0.1731], ["Si", 0.5, 0.25, 0.1731], ["Si", 0.75, 0.0, 0.1731], ["Si", 0.5, 0.75, 0.1731], ["Si", 0.75, 0.5, 0.1731], ["Si", 0.125, 0.125, 0.1299], ["Si", 0.375, 0.375, 0.1299], ["Si", 0.125, 0.625, 0.1299], ["Si", 0.375, 0.875, 0.1299], ["Si", 0.625, 0.125, 0.1299], ["Si", 0.875, 0.375, 0.1299], ["Si", 0.625, 0.625, 0.1299], ["Si", 0.875, 0.875, 0.1299], ["Si", 0.012, 0.991, 0.0855], ["Si", 0.2481, 0.2554, 0.0858], ["Si", 0.0002, 0.4933, 0.0835], ["Si", 0.2502, 0.7523, 0.0858], ["Si", 0.5013, 0.9981, 0.0857], ["Si", 0.7572, 0.2503, 0.0841], ["Si", 0.5104, 0.4893, 0.0868], ["Si", 0.7482, 0.7508, 0.0872], ["Si", 0.1251, 0.3706, 0.0358], ["Si", 0.3827, 0.1347, 0.0448], ["Si", 0.1406, 0.874, 0.0357], ["Si", 0.3806, 0.6204, 0.0498], ["Si", 0.6399, 0.3773, 0.0379], ["Si", 0.896, 0.1265, 0.0442], ["Si", 0.6233, 0.8709, 0.0419], ["Si", 0.8704, 0.6239, 0.0443], ["Si", 0.0666, 0.183, 0.9952], ["Si", 0.2429, 0.0468, 0.9979], ["Si", 0.9744, 0.7628, 0.0004], ["Si", 0.2801, 0.4918, 0.0015], ["Si", 0.4858, 0.2763, 0.9975], ["Si", 0.7782, 0.9849, 0.0058], ["Si", 0.5058, 0.7225, 0.0014], ["Si", 0.7276, 0.5407, 0.9932], ["Al", 0.184, 0.4431, 0.9119], ["N", 0.5025, 0.2365, 0.9445], ["N", 0.2345, 0.5169, 0.8604], ["O", 0.7417, 0.8979, 0.7801], ["Al", 0.3825, 0.4338, 0.6885], ["O", 0.4944, 0.2435, 0.5229], ["O", 0.576, 0.0106, 0.4769], ["O", 0.9647, 0.1095, 0.5427], ["Al", 0.1017, 0.4486, 0.6574], ["Si", 0.0801, 0.6652, 0.4987], ["O", 0.1455, 0.5983, 0.7807], ["O", 0.7247, 0.5111, 0.8149], ["O", 0.8158, 0.8059, 0.4573], ["O", 0.1104, 0.718, 0.606], ["N", 0.6063, 0.282, 0.7964], ["Al", 0.8857, 0.421, 0.6898], ["Al", 0.8939, 0.8532, 0.7848], ["Al", 0.8562, 0.1682, 0.943], ["Al", 0.7529, 0.2022, 0.6571], ["Al", 0.2526, 0.6642, 0.6325], ["N", 0.5208, 0.8329, 0.532], ["Al", 0.6026, 0.7889, 0.6701], ["Al", 0.6492, 0.4618, 0.6734], ["O", 0.3299, 0.7319, 0.7466], ["N", 0.0209, 0.1645, 0.9429], ["Si", 0.92, 0.5743, 0.9242], ["Al", 0.7793, 0.4458, 0.5891], ["N", 0.4661, 0.5865, 0.8961], ["Al", 0.431, 0.1475, 0.5614], ["N", 0.9045, 0.2534, 0.775], ["N", 0.2672, 0.492, 0.6518], ["Al", 0.6417, 0.3175, 0.5107], ["N", 0.3566, 0.4256, 0.553], ["O", 0.3967, 0.266, 0.7081], ["Si", 0.0591, 0.4542, 0.5556], ["Si", 0.4708, 0.2381, 0.6618], ["Si", 0.2631, 0.0677, 0.6023], ["O", 0.3881, 0.6413, 0.4989], ["Si", 0.9154, 0.7972, 0.9045], ["Si", 0.4484, 0.8281, 0.5824], ["N", 0.2692, 0.9681, 0.7289], ["N", 0.7713, 0.1565, 0.7173], ["O", 0.3733, 0.6866, 0.8211], ["Al", 0.0989, 0.8634, 0.6381], ["Si", 0.6038, 0.8495, 0.7795], ["Al", 0.652, 0.0275, 0.7118], ["N", 0.7788, 0.5261, 0.9421], ["N", 0.4147, 0.1393, 0.8704], ["O", 0.5524, 0.8416, 0.8297], ["N", 0.1457, 0.5747, 0.5353], ["N", 0.1347, 0.0364, 0.6286], ["N", 0.5896, 0.6072, 0.9777], ["Si", 0.407, 0.83, 0.8411], ["N", 0.5345, 0.9807, 0.7538], ["O", 0.6686, 0.5578, 0.5819], ["Al", 0.0107, 0.3047, 0.8144], ["Si", 0.3806, 0.0199, 0.7642], ["Al", 0.3151, 0.5861, 0.5444], ["N", 0.2595, 0.127, 0.5519], ["N", 0.7765, 0.3755, 0.6454], ["N", 0.7382, 0.4484, 0.7267], ["Si", 0.6092, 0.4141, 0.83], ["O", 0.3776, 0.3813, 0.994], ["Al", 0.876, 0.5878, 0.8273], ["N", 0.0049, 0.5395, 0.6943], ["Al", 0.8827, 0.2522, 0.5262], ["O", 0.0391, 0.8853, 0.9038], ["N", 0.7249, 0.9004, 0.68], ["O", 0.9881, 0.8974, 0.6809], ["Al", 0.1169, 0.1758, 0.5245], ["O", 0.9494, 0.9913, 0.7578], ["N", 0.2241, 0.7878, 0.6691], ["O", 0.359, 0.819, 0.8903], ["O", 0.2588, 0.5491, 0.9516], ["N", 0.863, 0.0849, 0.6334], ["Al", 0.4115, 0.9151, 0.9353], ["O", 0.0384, 0.1206, 0.7093], ["Si", 0.3652, 0.1824, 0.9203], ["Si", 0.6918, 0.9876, 0.912], ["N", 0.466, 0.4699, 0.8145], ["Al", 0.0242, 0.1465, 0.6534], ["N", 0.3694, 0.199, 0.6196], ["O", 0.7898, 0.8787, 0.8985], ["N", 0.1235, 0.1337, 0.4645], ["N", 0.7563, 0.043, 0.9576], ["N", 0.3829, 0.679, 0.5906], ["N", 0.3946, 0.7828, 0.9705], ["N", 0.6727, 0.1236, 0.8813], ["Al", 0.6126, 0.5322, 0.9199], ["Si", 0.6174, 0.9641, 0.5264], ["O", 0.7506, 0.2293, 0.4777], ["O", 0.57, 0.7986, 0.6127], ["O", 0.8847, 0.8809, 0.0031], ["N", 0.9105, 0.8579, 0.6059], ["Si", 0.3243, 0.8354, 0.7051], ["O", 0.1645, 0.8094, 0.8352], ["Si", 0.4829, 0.7491, 0.4877], ["Al", 0.8871, 0.8891, 0.496], ["Al", 0.8721, 0.0086, 0.5764], ["O", 0.5903, 0.1445, 0.6664], ["Si", 0.3062, 0.0875, 0.8357], ["O", 0.4066, 0.4792, 0.7403], ["N", 0.4017, 0.8484, 0.4527], ["N", 0.3442, 0.9459, 0.8127], ["Al", 0.2986, 0.3716, 0.6038], ["O", 0.9331, 0.5354, 0.5766], ["O", 0.005, 0.5803, 0.4657], ["Si", 0.6381, 0.2547, 0.913], ["O", 0.8801, 0.3854, 0.4403], ["O", 0.1622, 0.3528, 0.7979], ["Si", 0.1436, 0.4896, 0.8171], ["N", 0.878, 0.6723, 0.7751], ["O", 0.3569, 0.9408, 0.5972], ["O", 0.9551, 0.9082, 0.8318], ["N", 0.5929, 0.6999, 0.7586], ["N", 0.2335, 0.2754, 0.9137], ["Al", 0.3609, 0.6745, 0.9287], ["O", 0.7527, 0.2848, 0.9442], ["O", 0.128, 0.4019, 0.5995], ["O", 0.1763, 0.7493, 0.473], ["N", 0.7717, 0.9562, 0.5318], ["N", 0.032, 0.3301, 0.5254], ["O", 0.5593, 0.0521, 0.5627], ["Al", 0.4262, 0.3232, 0.7718], ["O", 0.2979, 0.3137, 0.4754], ["Al", 0.7268, 0.5944, 0.761], ["N", 0.5094, 0.3892, 0.653], ["O", 0.4617, 0.8379, 0.687], ["N", 0.7557, 0.3248, 0.5516], ["O", 0.0105, 0.2518, 0.8659], ["O", 0.9793, 0.76, 0.5235], ["Si", 0.1093, 0.1849, 0.8965], ["N", 0.9562, 0.7112, 0.9505], ["Al", 0.5538, 0.6288, 0.6079], ["N", 0.5298, 0.4249, 0.4813], ["Al", 0.4453, 0.6202, 0.7681], ["Al", 0.7438, 0.293, 0.7579], ["N", 0.3171, 0.0499, 0.9489], ["O", 0.0121, 0.3109, 0.6647], ["O", 0.6059, 0.6214, 0.6634], ["Al", 0.9666, 0.711, 0.5802], ["N", 0.6212, 0.3843, 0.8825], ["N", 0.3625, 0.1642, 0.789], ["Si", 0.0852, 0.9205, 0.8558], ["Si", 0.4068, 0.3623, 0.5077], ["Al", 0.0877, 0.9553, 0.7251], ["N", 0.898, 0.6594, 0.8775], ["O", 0.5621, 0.9269, 0.9212], ["Si", 0.3871, 0.55, 0.8524], ["Al", 0.5579, 0.1551, 0.8376], ["N", 0.1639, 0.0639, 0.8613], ["O", 0.9917, 0.4717, 0.8258], ["Si", 0.9155, 0.1319, 0.7419], ["N", 0.5978, 0.67, 0.4567], ["Si", 0.8572, 0.9256, 0.6531], ["Al", 0.2056, 0.7553, 0.7854], ["O", 0.0294, 0.4732, 0.9238], ["O", 0.0795, 0.7992, 0.7504], ["Al", 0.0176, 0.6423, 0.7406]]}, "structure_after_r2scan": {"lattice_angstrom": [[10.88, 0.0, 0.0], [0.0, 10.88, 0.0], [0.0, 0.0, 31.418]], "sites_fractional": [["Si", 0.0203, 0.0175, 0.4457], ["Si", 0.2206, 0.2301, 0.4403], ["Si", 0.9699, 0.4925, 0.4265], ["Si", 0.2655, 0.7736, 0.4339], ["Si", 0.4878, 0.9675, 0.4374], ["Si", 0.7803, 0.2721, 0.4294], ["Si", 0.5313, 0.5227, 0.4415], ["Si", 0.7147, 0.7356, 0.4301], ["Si", 0.1239, 0.3729, 0.3912], ["Si", 0.3723, 0.1224, 0.3963], ["Si", 0.1245, 0.8888, 0.3922], ["Si", 0.3713, 0.6141, 0.3945], ["Si", 0.6269, 0.3832, 0.3909], ["Si", 0.8856, 0.1168, 0.3921], ["Si", 0.617, 0.8773, 0.3849], ["Si", 0.8579, 0.629, 0.3845], ["Si", 0.9995, 0.248, 0.3473], ["Si", 0.2527, 0.0031, 0.3478], ["Si", 0.0008, 0.7554, 0.3483], ["Si", 0.2496, 0.4971, 0.3478], ["Si", 0.4978, 0.2498, 0.3502], ["Si", 0.7528, 0.0018, 0.3471], ["Si", 0.4918, 0.7423, 0.3472], ["Si", 0.7459, 0.4961, 0.3436], ["Si", 0.125, 0.125, 0.303], ["Si", 0.375, 0.375, 0.303], ["Si", 0.125, 0.625, 0.303], ["Si", 0.375, 0.875, 0.303], ["Si", 0.625, 0.125, 0.303], ["Si", 0.875, 0.375, 0.303], ["Si", 0.625, 0.625, 0.303], ["Si", 0.875, 0.875, 0.303], ["Si", 0.0, 0.0, 0.2597], ["Si", 0.25, 0.25, 0.2597], ["Si", 0.0, 0.5, 0.2597], ["Si", 0.25, 0.75, 0.2597], ["Si", 0.5, 0.0, 0.2597], ["Si", 0.75, 0.25, 0.2597], ["Si", 0.5, 0.5, 0.2597], ["Si", 0.75, 0.75, 0.2597], ["Si", 0.125, 0.375, 0.2164], ["Si", 0.375, 0.125, 0.2164], ["Si", 0.125, 0.875, 0.2164], ["Si", 0.375, 0.625, 0.2164], ["Si", 0.625, 0.375, 0.2164], ["Si", 0.875, 0.125, 0.2164], ["Si", 0.625, 0.875, 0.2164], ["Si", 0.875, 0.625, 0.2164], ["Si", 0.0, 0.25, 0.1731], ["Si", 0.25, 0.0, 0.1731], ["Si", 0.0, 0.75, 0.1731], ["Si", 0.25, 0.5, 0.1731], ["Si", 0.5, 0.25, 0.1731], ["Si", 0.75, 0.0, 0.1731], ["Si", 0.5, 0.75, 0.1731], ["Si", 0.75, 0.5, 0.1731], ["Si", 0.125, 0.125, 0.1299], ["Si", 0.375, 0.375, 0.1299], ["Si", 0.125, 0.625, 0.1299], ["Si", 0.375, 0.875, 0.1299], ["Si", 0.625, 0.125, 0.1299], ["Si", 0.875, 0.375, 0.1299], ["Si", 0.625, 0.625, 0.1299], ["Si", 0.875, 0.875, 0.1299], ["Si", 0.0082, 0.9918, 0.0857], ["Si", 0.2476, 0.2567, 0.0862], ["Si", 0.9997, 0.4943, 0.0841], ["Si", 0.2468, 0.7555, 0.0861], ["Si", 0.4986, 0.0005, 0.0862], ["Si", 0.7549, 0.2518, 0.0848], ["Si", 0.5091, 0.4916, 0.0869], ["Si", 0.7468, 0.7499, 0.0868], ["Si", 0.1206, 0.3694, 0.0369], ["Si", 0.3787, 0.1338, 0.0452], ["Si", 0.1344, 0.8745, 0.0361], ["Si", 0.3734, 0.6193, 0.0511], ["Si", 0.6347, 0.3763, 0.0388], ["Si", 0.8887, 0.1266, 0.045], ["Si", 0.6193, 0.8721, 0.0431], ["Si", 0.8677, 0.62, 0.0444], ["Si", 0.0581, 0.1823, 0.9975], ["Si", 0.2342, 0.0473, 0.9996], ["Si", 0.9675, 0.7626, 0.9998], ["Si", 0.2739, 0.4905, 0.0026], ["Si", 0.48, 0.2757, 0.9984], ["Si", 0.7733, 0.9845, 0.0053], ["Si", 0.5015, 0.7266, 0.002], ["Si", 0.7215, 0.5398, 0.9936], ["Al", 0.1724, 0.4414, 0.9137], ["N", 0.4932, 0.2366, 0.9455], ["N", 0.2241, 0.5119, 0.8621], ["O", 0.7346, 0.8879, 0.7828], ["Al", 0.3769, 0.4271, 0.6891], ["O", 0.4868, 0.2385, 0.5231], ["O", 0.5738, 0.0042, 0.478], ["O", 0.9593, 0.1019, 0.5435], ["Al", 0.0953, 0.442, 0.6581], ["Si", 0.0743, 0.6625, 0.4999], ["O", 0.1362, 0.5871, 0.7824], ["O", 0.7162, 0.5056, 0.8153], ["O", 0.8096, 0.8051, 0.4595], ["O", 0.1033, 0.712, 0.6071], ["N", 0.5946, 0.2799, 0.7963], ["Al", 0.8795, 0.4142, 0.6903], ["Al", 0.8867, 0.8437, 0.7858], ["Al", 0.8487, 0.1678, 0.9405], ["Al", 0.746, 0.1946, 0.6584], ["Al", 0.2453, 0.6583, 0.6336], ["N", 0.5147, 0.8282, 0.5332], ["Al", 0.5942, 0.782, 0.6714], ["Al", 0.6429, 0.4547, 0.6739], ["O", 0.3215, 0.7235, 0.7487], ["N", 0.0127, 0.1596, 0.9455], ["Si", 0.9087, 0.5759, 0.9243], ["Al", 0.7713, 0.4377, 0.59], ["N", 0.4548, 0.5833, 0.8985], ["Al", 0.4226, 0.1428, 0.562], ["N", 0.8933, 0.2439, 0.7775], ["N", 0.2614, 0.4856, 0.6526], ["Al", 0.6356, 0.3105, 0.5116], ["N", 0.3508, 0.4207, 0.5539], ["O", 0.3911, 0.2578, 0.7091], ["Si", 0.0516, 0.4494, 0.5561], ["Si", 0.4638, 0.2302, 0.6623], ["Si", 0.2547, 0.0611, 0.6033], ["O", 0.3825, 0.6369, 0.4998], ["Si", 0.904, 0.7982, 0.9026], ["Si", 0.4411, 0.8226, 0.5835], ["N", 0.2615, 0.9597, 0.7315], ["N", 0.7633, 0.149, 0.7186], ["O", 0.3595, 0.6834, 0.8232], ["Al", 0.0911, 0.8561, 0.6396], ["Si", 0.5966, 0.8408, 0.7811], ["Al", 0.6437, 0.0197, 0.713], ["N", 0.7672, 0.5269, 0.9422], ["N", 0.4022, 0.1409, 0.8722], ["O", 0.5429, 0.832, 0.8313], ["N", 0.1394, 0.5697, 0.5358], ["N", 0.1278, 0.0292, 0.6304], ["N", 0.5836, 0.6083, 0.9812], ["Si", 0.3975, 0.8253, 0.8427], ["N", 0.5283, 0.9727, 0.7556], ["O", 0.6614, 0.5505, 0.5831], ["Al", 0.9956, 0.2967, 0.8177], ["Si", 0.375, 0.0124, 0.766], ["Al", 0.3089, 0.5808, 0.5452], ["N", 0.2513, 0.1211, 0.5529], ["N", 0.7703, 0.3677, 0.6462], ["N", 0.732, 0.4415, 0.7272], ["Si", 0.5991, 0.4117, 0.8299], ["O", 0.3762, 0.3848, 0.9961], ["Al", 0.8661, 0.5821, 0.8277], ["N", 0.998, 0.5329, 0.6948], ["Al", 0.8752, 0.245, 0.5275], ["O", 0.0294, 0.8856, 0.9049], ["N", 0.7175, 0.8921, 0.6819], ["O", 0.9805, 0.8894, 0.6826], ["Al", 0.1097, 0.1715, 0.526], ["O", 0.9425, 0.9837, 0.7602], ["N", 0.2155, 0.7802, 0.6709], ["O", 0.3505, 0.8166, 0.8924], ["O", 0.2494, 0.5487, 0.9535], ["N", 0.8565, 0.0773, 0.6351], ["Al", 0.401, 0.915, 0.9367], ["O", 0.0294, 0.1123, 0.7112], ["Si", 0.3539, 0.1825, 0.9218], ["Si", 0.6813, 0.987, 0.9119], ["N", 0.4579, 0.4727, 0.8159], ["Al", 0.0174, 0.1393, 0.6552], ["N", 0.3613, 0.1932, 0.6203], ["O", 0.7768, 0.8775, 0.8974], ["N", 0.119, 0.1325, 0.4649], ["N", 0.7527, 0.0402, 0.9568], ["N", 0.3763, 0.6732, 0.5916], ["N", 0.3856, 0.7815, 0.9726], ["N", 0.6595, 0.122, 0.8813], ["Al", 0.6032, 0.5269, 0.9192], ["Si", 0.6121, 0.9592, 0.5282], ["O", 0.7464, 0.2269, 0.4778], ["O", 0.5627, 0.7936, 0.6139], ["O", 0.8812, 0.8819, 0.0067], ["N", 0.9026, 0.8506, 0.6075], ["Si", 0.3159, 0.8269, 0.707], ["O", 0.1579, 0.8077, 0.8363], ["Si", 0.4777, 0.7446, 0.4891], ["Al", 0.8819, 0.8891, 0.4978], ["Al", 0.8665, 0.0031, 0.5784], ["O", 0.5829, 0.1365, 0.6675], ["Si", 0.297, 0.0865, 0.837], ["O", 0.402, 0.47, 0.7411], ["N", 0.3973, 0.8449, 0.4533], ["N", 0.3393, 0.945, 0.8156], ["Al", 0.2921, 0.3664, 0.6046], ["O", 0.9255, 0.5308, 0.5767], ["O", 0.9963, 0.5788, 0.4671], ["Si", 0.6272, 0.2528, 0.9129], ["O", 0.8765, 0.3835, 0.4401], ["O", 0.1488, 0.3409, 0.8022], ["Si", 0.1325, 0.4799, 0.8192], ["N", 0.8703, 0.6644, 0.7754], ["O", 0.3489, 0.9346, 0.5979], ["O", 0.945, 0.8973, 0.8339], ["N", 0.5847, 0.6921, 0.7604], ["N", 0.2211, 0.2742, 0.916], ["Al", 0.3504, 0.6746, 0.93], ["O", 0.7424, 0.2817, 0.9443], ["O", 0.1215, 0.3986, 0.6], ["O", 0.1715, 0.7449, 0.4736], ["N", 0.7658, 0.9527, 0.534], ["N", 0.0237, 0.3245, 0.5263], ["O", 0.5507, 0.0474, 0.5637], ["Al", 0.4229, 0.3129, 0.7697], ["O", 0.2926, 0.3134, 0.4758], ["Al", 0.7192, 0.5878, 0.7611], ["N", 0.5036, 0.3805, 0.654], ["O", 0.453, 0.8298, 0.6886], ["N", 0.7475, 0.3148, 0.5533], ["O", 0.9919, 0.244, 0.8698], ["O", 0.9756, 0.7588, 0.5246], ["Si", 0.0985, 0.181, 0.8987], ["N", 0.9403, 0.7141, 0.9503], ["Al", 0.5471, 0.6238, 0.6088], ["N", 0.5255, 0.4208, 0.4821], ["Al", 0.4379, 0.611, 0.7701], ["Al", 0.7356, 0.2873, 0.7586], ["N", 0.3068, 0.0496, 0.9505], ["O", 0.0072, 0.3037, 0.6659], ["O", 0.598, 0.6145, 0.6642], ["Al", 0.9598, 0.7058, 0.5812], ["N", 0.611, 0.3826, 0.8826], ["N", 0.3608, 0.1588, 0.7904], ["Si", 0.0767, 0.9178, 0.8566], ["Si", 0.4017, 0.3592, 0.5085], ["Al", 0.0802, 0.947, 0.7269], ["N", 0.8877, 0.6581, 0.8774], ["O", 0.5527, 0.9276, 0.9244], ["Si", 0.3766, 0.5473, 0.8541], ["Al", 0.5415, 0.1541, 0.8372], ["N", 0.1533, 0.0626, 0.862], ["O", 0.9803, 0.4645, 0.8284], ["Si", 0.9067, 0.1237, 0.7439], ["N", 0.5933, 0.6668, 0.4574], ["Si", 0.85, 0.9177, 0.6548], ["Al", 0.1967, 0.7436, 0.7874], ["O", 0.019, 0.4758, 0.9259], ["O", 0.0713, 0.7905, 0.7526], ["Al", 0.01, 0.6341, 0.7412]]}, "definitions": "The barrier for holes is the channel's valence edge less the insulator's, and that for electrons is the insulator's conduction edge less the channel's. By our own rule, the glass's valence edge passes over one filled level for every 20 anions, which in oxides usually puts it 0.2 to 0.7 eV under the highest, and with nitrogen can put it further. Its conduction edge passes over up to as many empty levels that are spread over fewer than ten atoms.", "run_times": ["r²SCAN and HSE06 on the channel's crystal in our DFT code (8 atoms): 26 s on 16 vCPUs (Intel Xeon).", "melt, quench and vibrations of the glass with PET-MAD, 6 runs (130 atoms): 3,363 to 4,250 s each on 4 vCPUs (AMD EPYC).", "r²SCAN relaxation of the glass in our DFT code, 6 runs (130 atoms): 141 to 482 s each on 16 vCPUs (AMD EPYC, Intel Xeon).", "levels of the glass in our DFT code, once with HSE06 and twice with dielectric-dependent PBE0, 6 runs (130 atoms): 267 to 592 s each on 16 vCPUs (Intel Xeon).", "melt and quench of the insulator on the channel with PET-MAD, 10 runs (247 atoms): 721 to 1,587 s each on 16 vCPUs (AMD EPYC, Intel Xeon).", "r²SCAN relaxation of the stack in our DFT code, 10 runs (247 atoms): 88 to 281 s each on 16 vCPUs (AMD EPYC, Intel Xeon)."]}